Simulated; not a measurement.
{"material": "amorphous SiO₂/largely crystalline HfO₂ with an oxide layer of 75% Ti and 25% Mo", "family": "dipole layers between amorphous silica and largely crystalline hafnia", "design": {"dopant": "Ti", "codopant": "Mo", "share": 25}, "added_cations_1e14_per_cm2": {"Mo": 1.81, "Ti": 5.44}, "method": "Learned potentials made this structure. NEP89 quenched the two films, and PET-MAD relaxed them, and then, with every mass set to 25 u, melted the middle of the stack at 5000 K, held it at 3200 K for 4.5 ps, cooled it to 1400 K in 9 ps and then to 100 K, and relaxed it. r²SCAN at 500 eV (PAW, Γ point, dipole correction) then relaxed it for up to 12 steps, towards 0.12 eV/Å. Atoms tagged 0 stayed where the potentials put them, and those tagged 2 moved as one body. The undoped stacks' and crystalline oxides' values were calculated beforehand in the DFT code, with the same PAW files. A threshold shift is the vacuum step of a blank, which is the same stack with a layer of HfO₂, less this stack's.", "check_against_measurements": "This method missed its check: for six elements, differences between mean shifts were 0.32 V off, where 0.25 was allowed and predicting no change gives 0.44. That supports a large change's direction, and not its size. The other quantities are unchecked. No measured shift was compared for Mo. Measured with Ti alone, in other stacks: about +0.25 V for 1 nm of its oxide (Maeng et al., Applied Physics Letters 96, 082905, 2010).", "limits": "There is no silicon channel, gate metal or fixed charge, and the layer was put at the interface by hand. The potentials have no explicit long-range electrostatics. PET-MAD's energies favour large dipoles more than r²SCAN's do, so it probably exaggerates differences between layers. The slab's free faces can set its gap. The melt's height is fixed by an assumed volume for each oxide, which the added thickness mostly repeats.", "note": "This is one small glass. Its step scatters from glass to glass by 0.6 to 1.2 V, depending on the layer, so only the mean of many is a prediction. A state's shares are as the DFT code divides it among the atoms, and another division would give other shares.", "zero_of_the_shifts": "The blank only adds HfO₂ to HfO₂, which should shift nothing, yet its vacuum step lies 0.26 ± 0.05 V from that of the stack with no layer, for an unknown cause. So the zero of these shifts is unsure by about that much, and those from the blank were mostly more negative than the measured ones. This layer's mean shift is negative from the blank and positive from the stack with no layer, so the calculation doesn't show which way it moves a threshold.", "threshold_shift_of_all_cells_V": {"mean": -0.128, "standard_error": 0.061, "cells": 125, "mean_from_the_stack_with_no_layer": 0.131}, "r2SCAN": {"vacuum_step_hafnia_less_silica_eV": -1.277, "slab_gap_eV": 2.645, "highest_filled_state_shares": {"O": 0.95, "Si": 0.0, "Hf": 0.05, "Ti": 0.0, "Mo": 0.0}, "lowest_empty_state_shares": {"O": 0.38, "Si": 0.0, "Hf": 0.06, "Ti": 0.02, "Mo": 0.55}, "threshold_shift_V": -0.185, "largest_force_left_eV_per_angstrom": 0.085, "dopants": {"Mo": {"effective_coordination_number": 4.19, "oxygen_bond_angstrom": 1.805, "share_of_its_oxygens_on_Si": 0.22, "share_of_its_oxygens_on_Hf": 0.67}, "Ti": {"effective_coordination_number": 4.09, "oxygen_bond_angstrom": 1.842, "share_of_its_oxygens_on_Si": 0.29, "share_of_its_oxygens_on_Hf": 0.48}}, "Si_O_Si_bridges": 43, "oxygens_on_one_Si": 11, "O_O_bonds": 0}, "structure_from_the_learned_potentials": {"cell_angstrom": [10.5, 10.5, 30.0], "elements": "O Si O O O O O O O O O O O Si Si Si O O Si Si O O O O Si Si O Si Si O Si O Si O O O O Si O Si Si O O O Si O O O O O Si O O O O O O O Si O Si O Si O O Si Si Si Si O O O Hf O O Hf Hf O O O O O O O O O O O O Hf O O O Hf O Hf O O O O O O Hf O Hf O O Hf Hf Hf O O Hf O O O Hf Hf O O O O Hf O Hf Hf O Hf O Hf O Hf O O Hf Hf O O O Hf O O O Hf O O Ti O O Mo O O Mo O O Ti O O O O O O Ti O O O O Ti Ti Ti", "tags": "01100111000100001100110111110001100100111000001010010110000111100011001111121122222111212221111211212221112211212222112211212122112221122211121211111111111111111111111111", "positions_angstrom": [[9.02, 7.674, 6.351], [8.105, 8.445, 12.478], [3.57, 7.74, 10.845], [6.569, 7.898, 8.961], [5.704, 0.952, 8.003], [3.733, 7.749, 16.484], [8.0, 6.996, 13.257], [1.686, 4.207, 11.404], [7.184, 9.766, 6.413], [5.627, 4.313, 5.785], [6.888, 3.154, 7.67], [2.577, 1.073, 10.638], [9.786, 10.264, 6.311], [10.114, 6.482, 6.689], [3.222, 9.884, 6.631], [6.782, 3.162, 6.042], [0.404, 0.576, 14.235], [0.3, 7.367, 14.365], [4.653, 4.762, 7.051], [9.652, 3.538, 6.326], [5.387, 5.892, 10.428], [1.046, 6.805, 10.907], [3.261, 10.345, 8.183], [5.918, 2.847, 10.019], [6.731, 5.809, 13.326], [2.108, 7.768, 10.074], [1.721, 9.323, 9.87], [9.615, 0.852, 15.242], [9.175, 4.836, 8.948], [6.327, 1.685, 5.551], [5.993, 0.391, 6.479], [6.868, 10.259, 10.261], [3.058, 0.234, 12.012], [0.166, 2.249, 6.184], [3.303, 5.57, 6.626], [8.693, 6.551, 15.845], [5.41, 5.811, 8.017], [2.508, 6.942, 7.043], [4.116, 3.175, 11.792], [5.721, 3.079, 11.618], [7.628, 8.949, 9.62], [2.224, 7.022, 8.636], [3.272, 8.268, 6.551], [9.987, 6.098, 8.281], [8.67, 9.215, 6.842], [1.891, 0.118, 6.01], [8.25, 8.146, 10.883], [4.352, 3.371, 7.887], [6.319, 1.652, 12.201], [10.084, 5.055, 5.879], [0.534, 0.724, 6.713], [9.904, 4.608, 10.357], [1.067, 7.062, 6.332], [3.107, 1.117, 13.385], [6.387, 4.352, 12.406], [8.748, 9.251, 8.463], [8.274, 3.358, 5.47], [9.363, 3.619, 7.909], [5.638, 2.512, 8.476], [8.046, 4.805, 14.075], [6.176, 0.079, 11.726], [5.718, 6.998, 12.601], [0.492, 5.316, 11.329], [4.597, 10.316, 5.911], [0.81, 0.624, 8.343], [6.348, 6.304, 9.217], [2.991, 4.191, 12.345], [4.534, 6.655, 11.562], [2.168, 0.381, 9.233], [7.698, 5.417, 9.212], [6.953, 9.573, 12.743], [10.309, 5.376, 12.8], [2.566, 6.708, 20.496], [1.293, 10.094, 18.143], [9.592, 6.52, 20.375], [2.027, 0.802, 24.098], [2.115, 9.937, 20.173], [5.251, 2.846, 15.046], [3.776, 7.201, 24.529], [3.776, 10.008, 24.47], [7.275, 10.01, 24.478], [7.278, 1.951, 24.528], [3.777, 4.759, 24.475], [5.818, 9.37, 18.352], [0.2, 3.653, 20.916], [2.362, 8.04, 19.065], [9.017, 4.805, 22.522], [3.835, 0.397, 19.86], [9.026, 7.527, 22.714], [9.026, 0.805, 24.1], [5.525, 10.053, 22.516], [1.994, 9.558, 12.522], [0.946, 6.661, 17.172], [5.397, 9.779, 20.332], [9.636, 4.938, 18.29], [2.027, 6.053, 24.102], [7.204, 8.698, 20.846], [5.72, 3.196, 18.779], [9.016, 10.054, 22.516], [7.114, 1.052, 17.355], [7.275, 4.761, 24.483], [5.526, 4.805, 22.521], [5.528, 0.804, 24.101], [4.348, 6.141, 20.24], [5.548, 4.576, 20.372], [3.714, 8.614, 20.962], [3.776, 1.949, 24.528], [0.278, 3.39, 23.002], [10.493, 1.189, 18.413], [1.926, 3.166, 20.106], [2.024, 4.801, 22.519], [7.531, 3.921, 16.801], [3.779, 8.639, 22.999], [2.027, 2.274, 22.71], [5.527, 7.526, 22.716], [2.024, 10.05, 22.515], [7.207, 3.228, 15.027], [8.983, 4.668, 20.374], [0.274, 10.009, 24.467], [0.278, 7.201, 24.528], [2.653, 3.873, 13.882], [0.413, 8.816, 20.85], [0.277, 8.638, 22.998], [7.27, 3.543, 20.953], [7.277, 3.394, 23.005], [9.035, 8.384, 20.095], [7.278, 7.203, 24.53], [3.778, 3.39, 23.002], [1.195, 3.041, 18.228], [7.888, 9.48, 17.229], [0.278, 1.95, 24.527], [9.025, 6.055, 24.105], [5.529, 2.277, 22.716], [10.152, 1.62, 16.546], [7.798, 5.806, 17.557], [5.528, 6.054, 24.106], [9.027, 2.278, 22.714], [0.276, 4.759, 24.473], [5.845, 6.271, 17.378], [1.835, 8.353, 17.129], [3.803, 3.472, 20.828], [2.027, 7.524, 22.712], [0.157, 4.769, 15.586], [7.276, 8.644, 23.002], [3.541, 5.697, 12.375], [6.464, 8.894, 15.853], [4.694, 6.114, 16.107], [6.654, 0.93, 20.061], [2.439, 2.039, 15.967], [7.104, 2.07, 18.81], [9.098, 10.196, 18.813], [8.378, 7.794, 18.193], [9.78, 5.893, 14.549], [5.766, 5.651, 14.699], [4.577, 10.249, 11.692], [2.484, 0.543, 15.01], [1.682, 9.306, 15.343], [3.986, 10.435, 15.921], [1.808, 5.213, 19.347], [1.169, 1.255, 20.143], [8.4, 1.714, 14.624], [3.498, 4.788, 16.472], [3.546, 3.33, 15.333], [9.527, 9.113, 12.87], [9.15, 9.865, 15.763], [8.839, 2.533, 19.091], [7.23, 5.473, 19.471], [0.793, 4.901, 17.68], [4.984, 9.181, 16.704], [0.614, 9.207, 13.686]]}, "structure_after_r2SCAN": {"cell_angstrom": [10.5, 10.5, 30.0], "elements": "O Si O O O O O O O O O O O Si Si Si O O Si Si O O O O Si Si O Si Si O Si O Si O O O O Si O Si Si O O O Si O O O O O Si O O O O O O O Si O Si O Si O O Si Si Si Si O O O Hf O O Hf Hf O O O O O O O O O O O O Hf O O O Hf O Hf O O O O O O Hf O Hf O O Hf Hf Hf O O Hf O O O Hf Hf O O O O Hf O Hf Hf O Hf O Hf O Hf O O Hf Hf O O O Hf O O O Hf O O Ti O O Mo O O Mo O O Ti O O O O O O Ti O O O O Ti Ti Ti", "tags": "01100111000100001100110111110001100100111000001010010110000111100011001111121122222111212221111211212221112211212222112211212122112221122211121211111111111111111111111111", "positions_angstrom": [[9.02, 7.674, 6.351], [8.196, 8.557, 12.457], [3.606, 7.753, 10.824], [6.569, 7.898, 8.961], [5.704, 0.952, 8.003], [3.993, 7.872, 16.381], [8.098, 7.113, 13.229], [1.767, 4.268, 11.398], [7.184, 9.766, 6.413], [5.627, 4.313, 5.785], [6.888, 3.154, 7.67], [2.617, 1.104, 10.613], [9.786, 10.264, 6.311], [10.114, 6.482, 6.689], [3.222, 9.884, 6.631], [6.782, 3.162, 6.042], [0.563, 0.745, 14.197], [0.416, 7.514, 14.318], [4.653, 4.762, 7.051], [9.652, 3.538, 6.326], [5.4, 5.883, 10.438], [1.071, 6.837, 10.901], [3.261, 10.345, 8.183], [5.931, 2.879, 10.009], [6.859, 5.896, 13.29], [2.137, 7.783, 10.067], [1.737, 9.336, 9.874], [9.812, 1.049, 15.236], [9.175, 4.836, 8.948], [6.327, 1.685, 5.551], [5.993, 0.391, 6.479], [6.889, 10.286, 10.229], [3.131, 0.29, 11.988], [0.166, 2.249, 6.184], [3.303, 5.57, 6.626], [8.812, 6.726, 15.799], [5.41, 5.811, 8.017], [2.508, 6.942, 7.043], [4.191, 3.269, 11.818], [5.788, 3.14, 11.612], [7.632, 8.962, 9.611], [2.224, 7.022, 8.636], [3.272, 8.268, 6.551], [9.987, 6.098, 8.281], [8.67, 9.215, 6.842], [1.891, 0.118, 6.01], [8.3, 8.205, 10.873], [4.352, 3.371, 7.887], [6.367, 1.7, 12.175], [10.084, 5.055, 5.879], [0.534, 0.724, 6.713], [9.934, 4.638, 10.359], [1.067, 7.062, 6.332], [3.262, 1.169, 13.36], [6.505, 4.392, 12.406], [8.748, 9.251, 8.463], [8.274, 3.358, 5.47], [9.363, 3.619, 7.909], [5.638, 2.512, 8.476], [8.182, 4.934, 14.039], [6.226, 0.132, 11.697], [5.812, 7.048, 12.556], [0.542, 5.344, 11.319], [4.597, 10.316, 5.911], [0.81, 0.624, 8.343], [6.348, 6.304, 9.217], [3.053, 4.266, 12.373], [4.583, 6.694, 11.566], [2.168, 0.381, 9.233], [7.698, 5.417, 9.212], [7.017, 9.652, 12.724], [10.42, 5.431, 12.812], [2.864, 6.943, 20.451], [1.594, 10.276, 18.116], [9.916, 6.688, 20.327], [2.379, 0.976, 24.078], [2.465, 10.143, 20.119], [5.379, 2.945, 15.082], [4.128, 7.375, 24.51], [4.128, 10.182, 24.45], [7.626, 10.184, 24.458], [7.629, 2.126, 24.508], [4.128, 4.933, 24.456], [6.135, 9.514, 18.346], [0.534, 3.835, 20.898], [2.782, 8.248, 18.979], [9.368, 4.979, 22.502], [4.198, 0.555, 19.819], [9.377, 7.701, 22.694], [9.377, 0.979, 24.08], [5.876, 10.227, 22.497], [2.057, 9.643, 12.502], [1.192, 6.883, 17.166], [5.736, 9.919, 20.327], [9.894, 5.115, 18.257], [2.378, 6.227, 24.082], [7.555, 8.857, 20.83], [6.044, 3.364, 18.8], [9.367, 10.228, 22.496], [7.406, 1.235, 17.441], [7.626, 4.935, 24.464], [5.877, 4.979, 22.501], [5.879, 0.978, 24.082], [4.625, 6.3, 20.24], [5.861, 4.763, 20.37], [4.046, 8.789, 20.947], [4.128, 2.123, 24.508], [0.629, 3.564, 22.982], [10.809, 1.386, 18.393], [2.256, 3.4, 20.063], [2.376, 4.975, 22.5], [7.739, 4.136, 16.753], [4.13, 8.813, 22.979], [2.379, 2.448, 22.691], [5.878, 7.7, 22.697], [2.375, 10.224, 22.495], [7.337, 3.396, 15.027], [9.313, 4.834, 20.352], [0.626, 10.183, 24.448], [0.629, 7.375, 24.508], [2.731, 3.923, 13.91], [0.811, 8.934, 20.809], [0.629, 8.812, 22.978], [7.603, 3.692, 20.92], [7.628, 3.569, 22.985], [9.383, 8.56, 20.075], [7.63, 7.377, 24.511], [4.129, 3.564, 22.982], [1.48, 3.261, 18.193], [8.149, 9.666, 17.258], [0.63, 2.124, 24.507], [9.377, 6.229, 24.085], [5.88, 2.451, 22.696], [10.396, 1.789, 16.535], [8.038, 5.99, 17.559], [5.879, 6.228, 24.086], [9.378, 2.452, 22.694], [0.627, 4.933, 24.453], [6.071, 6.447, 17.373], [2.13, 8.536, 17.085], [4.132, 3.642, 20.808], [2.378, 7.698, 22.693], [0.34, 4.971, 15.585], [7.628, 8.818, 22.982], [3.605, 5.774, 12.439], [6.719, 9.121, 15.844], [4.895, 6.224, 16.117], [6.992, 1.072, 20.141], [2.632, 2.13, 15.986], [7.422, 2.238, 18.907], [9.427, 10.362, 18.806], [8.657, 7.969, 18.19], [9.915, 6.035, 14.532], [5.911, 5.732, 14.679], [4.634, 10.278, 11.652], [2.67, 0.648, 15.005], [1.825, 9.449, 15.308], [4.137, 10.515, 15.99], [2.096, 5.428, 19.316], [1.538, 1.465, 20.089], [8.582, 1.918, 14.654], [3.664, 4.929, 16.498], [3.688, 3.458, 15.361], [9.601, 9.266, 12.84], [9.355, 10.055, 15.741], [9.176, 2.708, 19.1], [7.526, 5.667, 19.486], [1.053, 5.104, 17.652], [5.243, 9.307, 16.712], [0.683, 9.362, 13.682]]}, "run_times": ["melt and quench of 2 cells with the learned potential PET-MAD, 64 runs (170 atoms): 2,052 to 5,872 s each on 4 vCPUs (AMD EPYC, Intel Xeon).", "r²SCAN relaxation, 127 runs (170 atoms): 117 to 719 s each on 16 vCPUs (AMD EPYC, Intel Xeon).", "HSE06 single point, 4 runs (170 atoms): 478 to 1,026 s each on 16 vCPUs (AMD EPYC, Intel Xeon)."]}